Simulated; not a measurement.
{"formula": "MgHg3S4", "space_group": "P-43m", "property": "point defect", "of": {"defect": "Mg on Hg's site"}, "method": {"name": "HSE06 supercell at one k-point, with the atoms held where r²SCAN+rVV10 left them after a search in PBEsol, and corrected for its size", "program": "VASP 6.6.1, with our DFT code for the band gap and the permittivities, and pydefect 0.10.1 for the correction"}, "notes": ["Charges from +2 to −2 were calculated, in a supercell of 48 atoms whose images lie 10.1 Å apart. There, at one mean-value k-point, away from Γ, VASP relaxed 17 defect structures with PBEsol, and then, with r²SCAN+rVV10, the best at each charge that the defect held. A relaxation stops, often at its first step in the second functional, once it is predicted to gain under 4 meV more in the first or 8 meV in the second, and that gain is counted. One that runs out of steps may have up to 50 meV left. The size correction (after Kumagai and Oba) uses a static permittivity of 16.6.", "An electron that might trap itself beside it wasn't sought. This Mg has no valence electron left to give once the defect's charge is 0, so at +2 the further holes are on the host's atoms. Only the nearest neighbours are listed, so longer bonds may be left out.", "The remaining notes are on the crystal's structure and ground state.", "Without spin–orbit coupling, a narrow gap in r²SCAN+rVV10 of a compound of Sb, Te, Hg or Tl can be too wide as well as too narrow."], "caution": "Some of these results are doubtful; see the notes after them.", "values": {"host_band_gap_eV": 1.37, "stable_charges": [2, 0], "further_charges_may_be_stable": true, "transition_levels": [{"charges": "+2/0", "above_valence_band_eV": 0.05, "below_conduction_band_eV": 1.32}]}, "structure": {"cell": {"a": 5.83}, "sites": [["Mg", "1a", 0, 0, 0], ["Hg", "3c", 0, 0.5, 0.5], ["S", "4e", 0.2422, 0.2422, 0.2422]], "relaxed_in": "r²SCAN+rVV10", "starting_structure": "a calculated one from the Alexandria database"}, "ground_state": {"method": "r²SCAN+rVV10", "program": "our DFT code", "energy_above_hull_meV_per_atom": 54, "magnetic_order": "none"}, "notes_on_the_results": {"notes": ["VASP then ran HSE06 on two of the defect's structures and on the perfect cell, with the atoms held. Those are the states that were stable in r²SCAN or might become so, and the hybrid hasn't tested any other charge. The valence-band top is the perfect cell's highest level, moved by r²SCAN's step from its k-point to the true top, and the gap of 1.4 eV is HSE06's by our DFT code. These values leave out spin–orbit coupling, which narrows the ground state's gap by 0.03 eV.", "As the Fermi level rises through the gap, the defect's charge goes from +2 to 0. (+2/0) lies 0.05 eV above the valence-band top and 1.32 eV below the conduction-band bottom. It takes more than one electron at once, and there the charge +1 lies at most 0.05 eV higher (which is what a free hole adds to the charge of 0), so the size of any negative U isn't known. No negative state was found to be stable in the gap.", "Counting from the valence-band top, the study from r²SCAN+rVV10's energies, in the same gap, has no level in the gap.", "At a charge of 0, it has 4 S at 2.44 Å, where Hg had 4 S at 2.55 Å. At a charge of +2, it has 4 S at 2.36 to 2.47 Å, where Hg had 4 S at 2.55 Å, and lies 0.4 Å off the site, and 2 S atoms have moved 1.0 to 1.1 Å off their sites, and two S have formed a bond of 2.13 Å.", "That near the valence-band top, and at so high a charge, (+2/0) may not lie in the gap at all, given the error of the correction for the cell's size."], "on_the_method": {"known_error": "This sort of defect wasn't checked systematically, but donors' levels deeper than 0.1 eV were 0.3 eV from measured ones on average, and anion vacancies' 0.5 eV."}}, "run_times": {"this_property": ["Our DFT code, r²SCAN single point, 2 runs (8 atoms): 7 s (54 k-points) and 13 s (256 k-points) on 4 vCPUs (Intel Xeon).", "Our DFT code, r²SCAN single point with band energies, 2 runs (8 atoms, 108 k-points): 5 s (bands at 3 k-points) and 9 s (bands at 51 k-points) on 4 vCPUs.", "Our DFT code, HSE06 single point (8 atoms, 5×5×5 k-mesh): 22 s on 16 vCPUs (AMD EPYC).", "Our DFT code, r²SCAN single point with band energies (8 atoms, 5×5×5 k-mesh, bands at 4 k-points): 6 s on 4 vCPUs (AMD EPYC).", "Our DFT code, r²SCAN DFPT Γ-point phonons, permittivity and Born charges with their ground state (8 atoms, 108 k-points, 9×9×9 k-mesh for the density and further k-points of its own for the field's response): 50 s on 16 vCPUs (AMD EPYC).", "pydefect, finite-size charge corrections, 16 runs: 2 to 3 s each on 4 vCPUs, summing to 41 s.", "Its runs, timed or not, include those on the perfect crystal, and the semilocal search for the defect's structures."]}}